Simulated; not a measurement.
{"material": "Pm-3m BaNbO₃(100) on Fd-3m TiW(100) [bcc (100)]", "family": "joints between two conductors", "design": {"substrate": "TiW", "film": "BaNbO3", "fit": 1}, "method": "One abrupt interface between two stoichiometric slabs in vacuum, at 0 K, with the film strained to the substrate. Indices are on the axes of each space group's standard setting. Each crystal was relaxed beforehand in r²SCAN+rVV10 in VASP. The learned potential PET-MAD ranked its faces and endings, and with D3 chose the arrangement, and but for magnetic metals and some other magnets set the film's thinning and inner displacements and each slab's far face, which DFT holds as they are. r²SCAN+rVV10 in our DFT code (PAW, 480 eV, dipole correction) relaxed up to 6 Å on each side of the interface, and the same atoms of each slab alone, for up to three pairs of endings. The values are those of the pair with the highest work of separation less the cost of its two cuts, which is the potential's less what the bare slabs gain in DFT.", "check_against_measurements": {"summary": "The works were compared with published values for 30 pairs. The 6 pairs of solid elements, whose values rest on estimated surface energies, were 0.27 J/m² off (root mean square), but the 24 of a metal on a carbide, nitride or boride, mostly measured as liquid drops and then raised by 28% (the median by which the solid metals' calculated surface energies exceed their liquids' measured surface tensions), were 1.3 J/m² too high on average, and their differences hardly beat predicting none (1.15 against 1.26 J/m²). The work functions of 41 faces, nearly all of elements, were 0.31 eV off, and 0.11 eV too low on average. Works between other compounds, and the distance, are unchecked. About a fifth of the library was added after this comparison: most of its magnets, ordered alloys and semimetals, every crystal of over 24 atoms, and those with Pr, Nd or a noble gas.", "properties": {"work of separation": {"bar": "missed, with an error in a change of 1.18 J/m², against a bar of 0.45 and 1.44 for predicting no change", "least_change_taken_as_resolved": "1.45 J/m²"}, "contact potential": {"bar": "missed, with an error in a change of 0.41 eV, against a bar of 0.30 and 0.82 for predicting no change", "least_change_taken_as_resolved": "0.45 eV"}}}, "warnings": ["BaNbO₃ is taken to have no magnetic order, and so has no spin here, whether or not r²SCAN would give it a moment.", "TiW is a small ordered cell, which stands for a crystal whose mixed atoms are usually disordered.", "Nothing tests how far the two crystals would react in time, or whether this interface could be grown. Other faces, endings or oxygen contents can give very different values."], "substrate": {"formula": "TiW", "space_group": "Fd-3m", "lattice_lengths_A": [6.341, 6.341, 6.341], "face": "(100)", "cells_in_the_ending": 1, "outer_planes_before_relaxing": "TiW, TiW at 1.6 Å", "on_the_relaxed_bare_face": "each element's outermost atom lies at a depth of 0.0 Å for Ti and 0.2 Å for W", "bare_work_function_eV": 3.84}, "film": {"formula": "BaNbO3", "space_group": "Pm-3m", "lattice_lengths_A": [4.087, 4.087, 4.087], "face": "(100)", "cells_in_the_ending": 1, "outer_planes_before_relaxing": "NbO₂, BaO at 2.0 Å", "on_the_relaxed_bare_face": "each element's outermost atom lies at a depth of 0.0 Å for O, 0.1 Å for Nb and 2.0 Å for Ba", "note": "The lattice lengths are the unstrained crystal's, and the bare levels the strained film's.", "bare_work_function_eV": 2.3}, "fit": "5 cells of BaNbO₃(100) on 4 of TiW(100), with [02-1] along [011], in 80.4 Å² and 139 atoms; the film is strained by −1.9% and −1.9% in the plane and +1.3% along its normal", "values": {"work_of_separation_J_per_m2": 2.98, "shortest_distance_across_A": 1.99, "contact_potential_eV": -1.54}, "standard_errors": {}, "definitions": {"work_of_separation_J_per_m2": "The energy to part the interface into two relaxed slabs, with the film still strained.", "shortest_distance_across_A": "The shortest distance between an atom of the substrate and one of the film.", "contact_potential_eV": "The film's work function less the substrate's, on the bare faces that join."}, "search": ["the learned potential PET-MAD, with D3's dispersion, relaxed 32 placings of 2 pairs of endings, and has a work of separation of 3.15 J/m² for this one", "TiW ends, before relaxing and in one cell of its face, in TiW, TiW at 1.6 Å", "BaNbO₃ ends, before relaxing and in one cell of its face, in NbO₂, BaO at 2.0 Å", "TiW's indices are on its ordered cell's axes, and its (100) is the (100) face of its parent bcc"], "other_endings": [], "bonding": "shortest distance across 1.99 Å (O–Ti, the film's atom first); contacts within 1.17 times their covalent radii and 0.7 Å of both atoms' shortest: O–Ti 8.7 per nm² at 1.99–2.63 Å, O–W 3.7 per nm² at 2.14–2.26 Å, Nb–W 5.0 per nm² at 2.43–2.80 Å, Nb–Ti 6.2 per nm² at 2.50–3.30 Å", "structure": {"cell_A": [[8.968, 0.0, 0.0], [0.0, 8.968, 0.0], [0.0, 0.0, 38.4]], "symbols": "Ti W Ti W Ti W Ti W Ti W Ti W Ti W Ti W Ti W Ti W Ti W Ti W Ti W Ti W Ti W Ti W Ti W Ti W Ti W Ti W Ti W Ti W Ti W Ti W Ti W Ti W Ti W Ti W Ti W Ti W Ti W Ti W Ba O Nb O O Ba O Nb O O Ba O Nb O O Ba O Nb O O Ba O Nb O O Ba O Nb O O Ba O Nb O O Ba O Nb O O Ba O Nb O O Ba O Nb O O Ba O Nb O O Ba O Nb O O Ba O Nb O O Ba O Nb O O Ba O Nb O O", "substrate_atoms": 64, "positions_from_the_learned_potential_A": [[2.25, 0.0, 7.47], [8.97, 2.24, 7.72], [2.24, 2.24, 9.05], [0.0, 8.97, 9.07], [8.96, 2.24, 10.64], [2.24, 8.97, 10.68], [0.0, 0.0, 12.24], [2.24, 2.24, 12.24], [2.25, 8.95, 13.83], [0.02, 2.25, 13.8], [2.25, 2.26, 15.42], [0.05, 8.95, 15.38], [0.11, 2.26, 16.91], [2.31, 8.95, 17.08], [8.84, 0.3, 18.74], [2.25, 2.24, 18.45], [2.25, 4.48, 7.47], [8.97, 6.73, 7.72], [2.24, 6.72, 9.05], [0.0, 4.48, 9.07], [8.96, 6.73, 10.64], [2.24, 4.48, 10.68], [0.0, 4.48, 12.24], [2.24, 6.73, 12.24], [2.23, 4.51, 13.83], [0.03, 6.73, 13.83], [2.24, 6.73, 15.54], [0.02, 4.53, 15.4], [0.04, 6.8, 17.11], [2.17, 4.52, 17.11], [8.66, 4.4, 18.85], [2.15, 6.84, 18.57], [6.73, 0.0, 7.47], [4.48, 2.24, 7.72], [6.73, 2.24, 9.05], [4.48, 8.97, 9.07], [4.48, 2.24, 10.64], [6.73, 8.97, 10.68], [4.48, 0.0, 12.24], [6.73, 2.24, 12.24], [6.73, 8.95, 13.8], [4.46, 2.24, 13.81], [6.73, 2.25, 15.28], [4.47, 8.93, 15.4], [4.38, 2.22, 16.93], [6.74, 8.84, 16.85], [4.85, 0.06, 18.85], [6.74, 2.24, 17.87], [6.73, 4.48, 7.47], [4.48, 6.73, 7.72], [6.73, 6.72, 9.05], [4.48, 4.48, 9.07], [4.48, 6.73, 10.64], [6.73, 4.48, 10.68], [4.48, 4.48, 12.24], [6.73, 6.73, 12.24], [6.72, 4.5, 13.8], [4.45, 6.72, 13.83], [6.72, 6.72, 15.38], [4.43, 4.51, 15.41], [4.43, 6.66, 17.14], [6.71, 4.61, 16.86], [4.63, 4.15, 18.82], [6.72, 6.71, 18.46], [0.51, 1.3, 30.89], [8.58, 7.57, 30.93], [8.58, 7.57, 28.89], [1.41, 8.47, 28.89], [7.68, 0.4, 28.89], [0.51, 1.29, 26.79], [8.58, 7.57, 26.81], [8.58, 7.57, 24.71], [1.4, 8.47, 24.76], [7.69, 0.4, 24.76], [0.46, 1.31, 22.59], [8.6, 7.55, 22.7], [8.59, 7.37, 20.42], [1.47, 8.14, 20.43], [7.94, 0.45, 20.57], [2.31, 6.68, 30.89], [1.41, 3.98, 30.93], [1.41, 3.99, 28.89], [3.2, 4.88, 28.89], [0.51, 5.78, 28.89], [2.3, 6.68, 26.79], [1.41, 3.99, 26.81], [1.41, 3.98, 24.72], [3.2, 4.89, 24.76], [0.51, 5.78, 24.75], [2.3, 6.67, 22.65], [1.44, 3.97, 22.72], [1.58, 4.0, 20.5], [3.25, 4.98, 20.62], [0.49, 5.64, 20.59], [5.9, 8.47, 30.89], [4.99, 5.78, 30.93], [4.99, 5.78, 28.89], [6.79, 6.68, 28.89], [4.1, 7.57, 28.89], [5.89, 8.47, 26.79], [4.99, 5.78, 26.81], [5.0, 5.79, 24.72], [6.79, 6.68, 24.77], [4.09, 7.58, 24.75], [5.93, 8.53, 22.58], [5.0, 5.8, 22.73], [4.96, 5.98, 20.53], [6.77, 6.7, 20.66], [4.13, 7.72, 20.69], [7.69, 4.89, 30.89], [6.79, 2.19, 30.93], [6.79, 2.19, 28.89], [8.58, 3.09, 28.89], [5.89, 3.99, 28.89], [7.68, 4.88, 26.79], [6.79, 2.19, 26.81], [6.79, 2.2, 24.73], [8.58, 3.09, 24.76], [5.89, 3.99, 24.77], [7.66, 4.85, 22.58], [6.79, 2.2, 22.76], [6.78, 2.22, 20.31], [8.52, 3.26, 20.61], [5.7, 3.97, 20.61], [4.1, 3.09, 30.89], [3.2, 0.4, 30.93], [3.2, 0.4, 28.89], [4.99, 1.3, 28.89], [2.3, 2.19, 28.89], [4.1, 3.09, 26.79], [3.2, 0.4, 26.81], [3.19, 0.4, 24.71], [4.99, 1.3, 24.75], [2.3, 2.19, 24.78], [4.14, 3.07, 22.57], [3.14, 0.42, 22.72], [3.01, 0.37, 20.51], [5.03, 1.17, 20.63], [2.25, 2.16, 20.64]], "relaxed_positions_A": [[2.25, 0.0, 7.47], [8.97, 2.24, 7.72], [2.24, 2.24, 9.05], [0.0, 8.97, 9.07], [8.96, 2.24, 10.64], [2.24, 8.97, 10.68], [0.0, 0.0, 12.24], [2.24, 2.24, 12.24], [2.25, 8.94, 13.85], [0.02, 2.25, 13.77], [2.24, 2.25, 15.4], [0.03, 8.94, 15.37], [0.12, 2.27, 16.86], [2.29, 8.94, 17.09], [8.78, 0.35, 18.63], [2.24, 2.2, 18.47], [2.25, 4.48, 7.47], [8.97, 6.73, 7.72], [2.24, 6.72, 9.05], [0.0, 4.48, 9.07], [8.96, 6.73, 10.64], [2.24, 4.48, 10.68], [0.0, 4.48, 12.24], [2.24, 6.73, 12.24], [2.24, 4.52, 13.85], [0.02, 6.73, 13.81], [2.24, 6.73, 15.54], [0.04, 4.54, 15.41], [0.04, 6.81, 17.15], [2.19, 4.52, 17.14], [8.7, 4.38, 18.83], [2.15, 6.84, 18.6], [6.73, 0.0, 7.47], [4.48, 2.24, 7.72], [6.73, 2.24, 9.05], [4.48, 8.97, 9.07], [4.48, 2.24, 10.64], [6.73, 8.97, 10.68], [4.48, 0.0, 12.24], [6.73, 2.24, 12.24], [6.71, 8.96, 13.8], [4.46, 2.25, 13.78], [6.71, 2.26, 15.28], [4.45, 8.92, 15.39], [4.35, 2.26, 16.9], [6.71, 8.83, 16.8], [4.87, 0.13, 18.79], [6.74, 2.25, 17.86], [6.73, 4.48, 7.47], [4.48, 6.73, 7.72], [6.73, 6.72, 9.05], [4.48, 4.48, 9.07], [4.48, 6.73, 10.64], [6.73, 4.48, 10.68], [4.48, 4.48, 12.24], [6.73, 6.73, 12.24], [6.72, 4.5, 13.8], [4.46, 6.71, 13.82], [6.72, 6.72, 15.38], [4.44, 4.52, 15.41], [4.4, 6.65, 17.19], [6.72, 4.63, 16.86], [4.62, 4.14, 18.79], [6.71, 6.74, 18.46], [0.54, 1.28, 30.89], [8.61, 7.55, 30.93], [8.61, 7.55, 28.89], [1.43, 8.45, 28.89], [7.71, 0.38, 28.89], [0.54, 1.27, 26.79], [8.61, 7.55, 26.81], [8.61, 7.54, 24.72], [1.43, 8.44, 24.77], [7.72, 0.38, 24.77], [0.48, 1.3, 22.62], [8.62, 7.55, 22.71], [8.65, 7.36, 20.38], [1.61, 7.94, 20.5], [8.08, 0.45, 20.49], [2.33, 6.66, 30.89], [1.43, 3.96, 30.93], [1.43, 3.96, 28.89], [3.23, 4.86, 28.89], [0.54, 5.76, 28.89], [2.33, 6.65, 26.79], [1.43, 3.96, 26.81], [1.44, 3.95, 24.73], [3.23, 4.85, 24.76], [0.53, 5.75, 24.75], [2.33, 6.63, 22.72], [1.46, 3.91, 22.73], [1.59, 3.98, 20.49], [3.24, 4.98, 20.65], [0.41, 5.57, 20.65], [5.92, 8.45, 30.89], [5.02, 5.75, 30.93], [5.02, 5.76, 28.89], [6.81, 6.65, 28.89], [4.12, 7.55, 28.89], [5.92, 8.45, 26.79], [5.02, 5.76, 26.81], [5.03, 5.76, 24.72], [6.82, 6.66, 24.77], [4.12, 7.56, 24.75], [5.98, 8.51, 22.63], [5.07, 5.75, 22.73], [4.96, 5.98, 20.51], [6.81, 6.69, 20.6], [4.2, 7.7, 20.91], [7.72, 4.86, 30.89], [6.81, 2.17, 30.93], [6.81, 2.17, 28.89], [8.61, 3.07, 28.89], [5.92, 3.96, 28.89], [7.71, 4.86, 26.79], [6.81, 2.17, 26.81], [6.81, 2.17, 24.73], [8.61, 3.06, 24.77], [5.92, 3.96, 24.78], [7.68, 4.82, 22.6], [6.81, 2.17, 22.75], [6.8, 2.2, 20.29], [8.51, 3.25, 20.57], [5.66, 3.92, 20.54], [4.13, 3.07, 30.89], [3.23, 0.37, 30.93], [3.23, 0.38, 28.89], [5.02, 1.27, 28.89], [2.33, 2.17, 28.89], [4.12, 3.07, 26.79], [3.23, 0.38, 26.81], [3.22, 0.38, 24.72], [5.02, 1.27, 24.76], [2.33, 2.17, 24.8], [4.16, 3.04, 22.59], [3.16, 0.44, 22.74], [3.04, 0.3, 20.49], [5.1, 1.09, 20.58], [2.27, 2.11, 20.61]], "largest_force_eV_per_A": 0.047}, "run_times": ["structure search with the learned potential PET-MAD and D3 (139 atoms): 305 s on 16 vCPUs (Intel Xeon).", "r²SCAN+rVV10 relaxation of a slab in our DFT code, 3 runs (75 to 139 atoms): 279 to 3,969 s each on 16 vCPUs (AMD EPYC, Intel Xeon).", "r²SCAN+rVV10 single point of a slab in our DFT code, 2 runs (75 to 139 atoms): 393 to 2,357 s each on 16 vCPUs (Intel Xeon).", "r²SCAN+rVV10 relaxation of a slab in our DFT code (64 atoms): 183 s on 16 vCPUs (Intel Xeon).", "r²SCAN+rVV10 single point of a slab in our DFT code (64 atoms): 231 s on 16 vCPUs (Intel Xeon)."]}